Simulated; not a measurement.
{"material": "amorphous In₉₂W₈ oxide", "family": "amorphous oxide semiconductors", "design": {"base": "In", "second": "W", "second_percent": 8, "third": null, "third_percent": 0, "fourth": null, "fourth_percent": 0}, "nominal_atomic_percent": {"In": 35.11, "O": 61.83, "W": 3.05}, "method": "One cell of this glass, which learned potentials quenched from the melt and DFT then relaxed. One cell's values scatter about the glass's. Springs kept the hot anions from pairing. So fast a quench leaves more disorder than a real glass has, and the composition may really crystallise or unmix. VASP then calculated the cells in r²SCAN+rVV10 at one k-point, without spin. A cell counts as relaxed if no force is over 0.15 eV/Å. A learned potential proposes how the ions follow a strain or a field, and directions in which it slides are pinned. That can leave one cell's modulus a fifth too high. The moduli are Voigt's averages, an upper bound. Neighbours are counted within 1.32 times the cation's usual distance to its three nearest anions, and their means are over the cations. The mean bond length averages each kind of bond's median. The formation energy is from the elements' crystals and molecules, whose runs had their own cutoff and k-meshes, with no correction. The electrons' responses are plain r²SCAN's. The spectrum is of independent electrons on a finer mesh, with the empty bands raised by HSE06's shift. Tauc's line is fitted where α is 30,000 to 200,000 per cm, and no gap is given where it ends well below the cells' lowest transitions. The index is at 633 nm, from ε∞ in a finite field, with that spectrum's dispersion.", "check_against_measurements": {"summary": "Against measurements on dense films and bulk glasses of oxides and oxynitrides, this method's mean error, and its root-mean-square error in a change, were: density 1% low and 5% (45 cases); Young's modulus 18% low and 21% (29 cases); index 1% high and 3% (34 cases); dielectric constant κ 3% low and 37% (76 cases); Tauc gap 13% low and 23% (31 cases, and 1 with no value). Over amorphous materials of all sorts, they were 1% high and 2% for 50 bond lengths, and 1% high and 13% for 53 coordination numbers. No formation energy or thermal conductivity was compared.", "properties": {"density": {"bar": "met", "least_change_taken_as_resolved": "12%"}, "Young's modulus": {"bar": "missed, with an error in a change of 21% (23% among films), against a bar of 11% and 64% for predicting no change", "least_change_taken_as_resolved": "26%"}, "refractive index": {"bar": "missed, with an error in a change of 4.1% among films, against a bar of 3.5% and 19% for predicting no change", "least_change_taken_as_resolved": "7%"}, "dielectric constant κ": {"bar": "missed, with an error in a change of 37% (45% among films), against a bar of 15% and 90% for predicting no change", "least_change_taken_as_resolved": "57%"}, "mean bond length": {"bar": "missed, with an error in a change of 2.7% among films, against a bar of 2% and 22% for predicting no change", "least_change_taken_as_resolved": "4%"}, "mean coordination number": {"bar": "missed, with an error in a change of 13% (15% among films), against a bar of 10% and 69% for predicting no change", "least_change_taken_as_resolved": "17%"}}}, "atoms_in_the_cell": {"In": 36, "O": 63, "W": 3}, "density_g_per_cm3": 6.905, "youngs_modulus_gpa": 107.602, "mean_coordination": 5.59, "mean_bond_length_angstrom": 2.142, "formation_energy_ev_per_atom": -1.831, "bulk_modulus_gpa": 106.221, "shear_modulus_gpa": 40.417, "failures": [], "structure_from_the_learned_potential": {"cubic_cell_side_angstrom": 11.129, "positions_angstrom": {"In": [[7.107, 1.798, 6.545], [1.883, 8.031, 3.289], [9.386, 1.607, 4.032], [8.13, 10.081, 5.794], [9.492, 9.293, 2.641], [3.915, 9.909, 10.947], [10.525, 3.846, 0.841], [8.975, 6.905, 8.744], [8.724, 3.567, 9.344], [10.37, 7.491, 5.648], [10.928, 2.936, 6.671], [6.483, 0.406, 2.682], [10.762, 7.245, 0.576], [3.435, 7.185, 9.048], [6.152, 1.14, 9.732], [1.709, 2.852, 3.974], [3.237, 1.853, 6.902], [0.545, 1.416, 9.659], [0.932, 8.835, 8.381], [2.694, 5.193, 1.155], [4.805, 10.233, 7.368], [7.233, 3.455, 1.37], [3.779, 2.0, 1.45], [2.414, 5.072, 6.386], [4.925, 8.077, 2.471], [1.054, 11.001, 1.736], [0.513, 5.615, 8.929], [9.012, 0.676, 0.865], [7.718, 6.239, 2.872], [4.949, 3.665, 4.137], [5.789, 4.449, 7.919], [10.674, 5.107, 3.514], [8.144, 4.956, 6.072], [3.621, 10.821, 3.947], [0.78, 10.792, 5.524], [2.705, 3.57, 9.585]], "O": [[6.074, 9.334, 5.887], [0.964, 3.154, 10.82], [10.901, 3.001, 2.998], [4.022, 6.166, 5.493], [10.094, 6.112, 7.175], [8.992, 3.001, 5.784], [0.553, 6.843, 4.203], [10.27, 0.119, 2.695], [6.538, 6.53, 6.409], [5.885, 1.693, 0.665], [8.838, 8.846, 7.732], [9.1, 8.751, 4.601], [8.978, 4.709, 2.06], [7.817, 10.264, 1.761], [3.199, 10.958, 6.045], [2.424, 1.569, 8.806], [6.313, 4.536, 2.911], [4.669, 7.846, 10.823], [3.819, 3.945, 7.837], [6.891, 2.741, 8.653], [3.903, 8.6, 4.316], [5.215, 1.179, 7.362], [9.021, 5.96, 4.556], [4.397, 8.136, 7.295], [5.226, 10.474, 9.458], [1.615, 10.036, 3.746], [0.482, 8.825, 1.682], [8.869, 2.738, 0.108], [10.931, 0.419, 0.134], [6.223, 7.384, 3.996], [10.134, 2.312, 8.482], [3.166, 3.867, 2.744], [10.823, 10.698, 8.58], [3.858, 3.663, 0.163], [10.953, 7.548, 9.625], [9.944, 0.296, 5.573], [3.171, 7.052, 2.002], [2.754, 0.34, 0.443], [1.869, 6.745, 7.677], [2.281, 5.722, 10.213], [1.208, 3.996, 7.876], [6.827, 4.923, 10.951], [3.331, 3.305, 5.361], [0.709, 4.345, 5.212], [7.806, 0.02, 7.591], [9.168, 9.287, 10.308], [7.355, 0.648, 4.754], [8.163, 0.466, 10.005], [2.603, 9.076, 9.477], [4.725, 10.114, 2.052], [7.402, 7.509, 9.919], [6.316, 3.733, 5.93], [0.525, 8.967, 6.42], [4.88, 1.528, 3.406], [7.839, 5.104, 8.159], [0.561, 5.547, 1.544], [5.121, 5.942, 9.247], [9.909, 5.233, 10.119], [2.315, 1.194, 2.883], [8.047, 1.854, 2.449], [9.153, 7.44, 1.839], [1.241, 1.678, 5.827], [6.33, 6.982, 1.388]], "W": [[5.248, 7.532, 5.66], [6.149, 6.59, 10.713], [9.059, 10.323, 8.92]]}}, "structure_relaxed_by_dft": {"cubic_cell_side_angstrom": 11.104, "positions_angstrom": {"In": [[7.061, 1.788, 6.517], [1.889, 8.001, 3.312], [9.358, 1.605, 4.024], [8.095, 10.039, 5.768], [9.475, 9.267, 2.608], [3.907, 9.877, 10.922], [10.517, 3.837, 0.84], [8.945, 6.911, 8.723], [8.693, 3.569, 9.332], [10.345, 7.476, 5.645], [10.891, 2.913, 6.673], [6.449, 0.408, 2.652], [10.769, 7.215, 0.557], [3.407, 7.155, 9.031], [6.128, 1.141, 9.699], [1.69, 2.839, 3.964], [3.226, 1.847, 6.891], [0.58, 1.394, 9.662], [0.932, 8.84, 8.347], [2.692, 5.192, 1.159], [4.758, 10.182, 7.375], [7.222, 3.457, 1.378], [3.756, 2.003, 1.438], [2.397, 5.06, 6.354], [4.927, 8.073, 2.473], [1.056, 10.956, 1.735], [0.498, 5.607, 8.88], [8.992, 0.68, 0.855], [7.71, 6.243, 2.861], [4.916, 3.692, 4.131], [5.774, 4.476, 7.877], [10.645, 5.095, 3.516], [8.125, 4.936, 6.055], [3.616, 10.817, 3.956], [0.756, 10.766, 5.501], [2.717, 3.582, 9.568]], "O": [[6.062, 9.282, 5.923], [1.011, 3.115, 10.849], [10.864, 2.977, 2.987], [3.996, 6.113, 5.406], [10.083, 6.082, 7.167], [8.956, 2.983, 5.784], [0.571, 6.806, 4.224], [10.249, 0.112, 2.699], [6.478, 6.453, 6.399], [5.868, 1.687, 0.666], [8.854, 8.828, 7.682], [9.102, 8.737, 4.573], [8.961, 4.698, 2.071], [7.793, 10.233, 1.735], [3.178, 10.92, 6.047], [2.457, 1.566, 8.81], [6.284, 4.554, 2.896], [4.622, 7.815, 10.826], [3.81, 3.968, 7.812], [6.865, 2.748, 8.622], [3.908, 8.579, 4.328], [5.191, 1.155, 7.355], [8.997, 5.968, 4.556], [4.348, 8.077, 7.26], [5.238, 10.424, 9.446], [1.622, 10.01, 3.738], [0.525, 8.787, 1.666], [8.853, 2.737, 0.114], [10.91, 0.382, 0.133], [6.24, 7.387, 3.997], [10.124, 2.314, 8.503], [3.146, 3.871, 2.746], [10.819, 10.693, 8.532], [3.879, 3.679, 0.168], [10.934, 7.548, 9.584], [9.901, 0.301, 5.572], [3.185, 7.024, 2.033], [2.747, 0.328, 0.434], [1.86, 6.728, 7.633], [2.247, 5.718, 10.197], [1.214, 3.967, 7.868], [6.859, 4.942, 10.93], [3.307, 3.283, 5.351], [0.68, 4.321, 5.209], [7.782, 0.015, 7.572], [9.166, 9.275, 10.27], [7.301, 0.62, 4.733], [8.149, 0.484, 9.974], [2.631, 9.092, 9.401], [4.715, 10.113, 2.076], [7.352, 7.548, 9.855], [6.291, 3.718, 5.896], [0.557, 8.934, 6.377], [4.86, 1.548, 3.404], [7.828, 5.11, 8.146], [0.576, 5.534, 1.559], [5.1, 5.93, 9.247], [9.902, 5.227, 10.127], [2.301, 1.191, 2.869], [8.016, 1.849, 2.45], [9.156, 7.414, 1.817], [1.227, 1.661, 5.822], [6.346, 7.025, 1.379]], "W": [[5.212, 7.5, 5.636], [6.14, 6.593, 10.69], [9.043, 10.322, 8.884]]}}, "run_times": ["melt and quench on the learned potential PET-MAD-S 1.6, 4 runs (97 to 102 atoms): 2,312 to 2,880 s each on 16 vCPUs (AMD EPYC, Intel Xeon).", "r²SCAN+rVV10 relaxation in VASP, 6 runs (97 to 102 atoms): 649 to 1,481 s each on 16 vCPUs (AMD EPYC, Intel Xeon).", "r²SCAN response to a field in VASP, 4 runs (97 to 102 atoms): 1,544 to 2,428 s each on 16 vCPUs (AMD EPYC, Intel Xeon).", "r²SCAN+rVV10 force constants in VASP, 4 runs (97 to 102 atoms): 839 to 1,128 s each on 16 vCPUs (AMD EPYC, Intel Xeon).", "r²SCAN+rVV10 elastic constants in VASP, 6 runs (97 to 102 atoms): 1,064 to 2,270 s each on 16 vCPUs (AMD EPYC, Intel Xeon).", "HSE06 levels in VASP, 4 runs (97 to 102 atoms): 226 to 378 s each on 16 vCPUs (AMD EPYC, Intel Xeon).", "r²SCAN optical spectrum in VASP, 4 runs (97 to 102 atoms): 1,220 to 2,444 s each on 16 vCPUs (AMD EPYC, Intel Xeon).", "melt and quench on the learned potential PET-MAD-S 1.6, 2 runs (97 atoms): 5,518 to 7,030 s each on 4 vCPUs (AMD EPYC, Intel Xeon)."]}